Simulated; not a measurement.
{"formula": "Li3Cu2FeO6", "space_group": "C2/m", "property": "magnetic ground state among collinear orders", "method": {"name": "r²SCAN+U (U = 3 eV on Cu and 2.5 eV on Fe)", "program": "dft", "known_error": "On oxides and halides with a U in our tests, it told rightly whether a magnet has a net moment or is an antiferromagnet in 158 of 184, missed measured ordered moments by 0.3 μB on average, and gave an order to 10 of 11 that really have none. Its competing phases and elements may have used any of our builds. Put on one zero, their energies agreed within 0.13 meV per atom in nine of ten, but about one magnetic run in fifty ended in another state."}, "notes": ["The moments are spins alone, and a site's is that within a sphere whose radius is about 0.4 of its atom's shortest bond.", "A label such as O1 counts that element's sites, in the structure's order.", "In our tests on ten oxides and oxychlorides of divalent Cu, the gap in r²SCAN with a U missed measured ones by 0.4 eV on average, and was from 1.0 too narrow to 0.4 too wide.", "Where Cu is beyond divalent, the gap and the moments can be false: r²SCAN with a U gave both to LaCuO₃, whose films are paramagnetic metals (Wang et al., arXiv:2504.07369, 2025)."], "caution": "Some of these results are doubtful; see the notes after them.", "values": {"magnetic_order": "antiferromagnetic", "kind_of_order_is_decided_in_this_method": true, "net_moment_μB_per_formula_unit": 0.0, "site_moments_μB": {"Cu": [0.98, -0.98], "Fe": [3.99, -3.99], "O1": [0.41, -0.41], "O2": [0.49, -0.49], "O3": [0.36, -0.36]}, "list_of_orders": [{"order": "the ground state's order (spins opposed in none of the Cu–Cu pairs at 2.89 Å, none of the Cu–Fe pairs at 2.91 Å, none at 5.02 Å, none at 5.04 Å and all at 5.07 Å)", "energy_meV_per_magnetic_atom": -9.6}, {"order": "parallel spins", "energy_meV_per_magnetic_atom": 0}, {"order": "spins opposed in 1/4 of the Cu–Cu pairs at 2.89 Å, 1/4 of the Cu–Fe pairs at 2.91 Å, 1/4 at 5.02 Å, 3/4 at 5.04 Å and 3/4 at 5.07 Å", "energy_meV_per_magnetic_atom": 23}, {"order": "Cu opposed to Fe (spins opposed in none of the Cu–Cu pairs at 2.89 Å, all of the Cu–Fe pairs at 2.91 Å, all at 5.02 Å, all at 5.04 Å and all at 5.07 Å)", "energy_meV_per_magnetic_atom": 27}, {"order": "spins opposed in all of the Cu–Cu pairs at 2.89 Å, none of the Cu–Fe pairs at 2.91 Å, all at 5.02 Å, none at 5.04 Å and 2/3 at 5.07 Å", "energy_meV_per_magnetic_atom": 27}]}, "structure": {"cell": {"a": 12.737, "b": 2.912, "c": 5.837, "beta": 103.77}, "sites": [["Li", "2a", 0, 0, 0], ["Li", "4i", 0.3292, 0, 0.667], ["Cu", "4i", 0.3329, 0, 0.1649], ["Fe", "2c", 0, 0, 0.5], ["O", "4i", 0.1641, 0, 0.5971], ["O", "4i", 0.1725, 0, 0.0709], ["O", "4i", 0.4961, 0, 0.2572]], "relaxed_in": "r²SCAN+U (U = 3 eV on Cu and 2.5 eV on Fe)", "starting_structure": "a calculated one from the Materials Project"}, "ground_state": {"method": "r²SCAN+U", "program": "dft", "energy_above_hull_meV_per_atom": 18}, "notes_on_the_results": {"notes": ["By their coarse meshes of k-points, the list's energies can be several meV off.", "Spins are parallel out to 5.05 Å, and opposed in all of the Cu–Fe pairs at 5.07 Å and in all of the Cu–Cu pairs at 5.08 Å.", "This is the lowest state found from 17 collinear starts. The list's distances and energies, per Cu or Fe atom, are from rougher runs with fewer k-points, on the structure relaxed from parallel spins. With the full k-points, and relaxed only where that promised a gain, this state lies 9.6 meV per Cu or Fe atom below parallel spins. Relaxing this order promised next to no gain, so its structure is the one to which the parallel start relaxed. The list leaves out further states, from +24 up."]}}